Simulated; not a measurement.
{"step": "Rh(acac)(CO)* → Rh(CO)* + acac*", "abbreviations": {"acac": "acetylacetonate, C5H7O2"}, "face": "Rh(111)", "about": "Part of a network of reactions for the thermal atomic layer deposition of Rh on itself. The slab was cut from the crystal at rev-vdW-DF2's lattice (a = 3.811 Å), and is 6.6 Å thick, with its lowest 50% of atoms held. In rev-vdW-DF2's tests of this slab with Cl, CO and an adatom, a finer k-mesh than the energies' moved an energy of adsorption by up to 0.01 eV (0.6%), a wider cell (where the site was the same) by 0.04 eV (2.1%), and more held layers by 0.06 eV (3.0%), where the percentages are of those energies' mean size. The clean slab has no moment in rev-vdW-DF2, but r²SCAN+rVV10 has a magnetic state that is 3 meV an atom lower, which isn't used.", "method": "Plane-wave PAW DFT in our DFT code. rev-vdW-DF2 made the structures and vibrations, from starts that learned potentials proposed, and r²SCAN+rVV10, optB88-vdW and RPBE are single points on those structures. optB88-vdW is close kin to rev-vdW-DF2, so their agreement shows little, and RPBE has no dispersion, so it binds large fragments too weakly. A star marks what is adsorbed. Each fragment is alone in its cell on a clean face, where a film that grows is crowded and rough. Energies are electronic, with no zero-point energy unless they say so. The slab is Rh100, with its lowest 50 atoms held, in a cell of 1.57 nm² by 25 Å, with a dipole correction. Its k-mesh is 2×2 shifted for structures and 3×3 for energies, which are extrapolated from a Gaussian smearing of 0.2 eV. Each energy had a search for lower electronic states. rev-vdW-DF2's also tested for a magnet, and the other methods have spin only where it found one. Wavenumbers are with the slab held still, so by the reduced mass the stretch of a bond to one of its atoms is too low, by up to about half where that atom is much the lighter. Reactants and products are each at their lowest found, and apart, from runs that aren't among those timed here. Atoms count as bonded within 1.22 times the sum of their covalent radii plus 0.1 Å, and hollows of different stacking aren't told apart.", "search": "The learned potential PET-MAD began 32 scans, and refined the lowest, which it also tried at 24 other places. Another learned potential climbed from 32 copies of the lowest tops. DFT tried 3 of the lowest paths, and a lower one may exist. Moves between sites and conformers are taken to be faster than the step. One calculator jumped between all these structures, which is the likely cause of any warning on its trajectory's energy.", "known_errors": ["Against 15 barriers of small molecules on Ru, Rh, Ir and NiAl, derived from measurements (three are those of functionals that match molecular beams, one of them RPBE), the mean absolute error was 0.41 eV (46% of the mean size) in rev-vdW-DF2, 0.50 (55%) in r²SCAN+rVV10, 0.35 (39%) in optB88-vdW and 0.16 (18%) in RPBE. On average rev-vdW-DF2 put the 7 from the gas 0.56 eV (77%) too low, the 5 splittings on the surface 0.29 eV (31%) too low and the 3 recombinations 0.28 eV (22%) too high. In rev-vdW-DF2, 29 differences between them of over 0.2 eV (0.87 on average) were 58% off, and 86% had the right sign. So rev-vdW-DF2 missed our pass mark (0.2 eV and 25%, with differences under 50% off and 85% right in sign). RPBE met it. Trends between faces are barely tested. No measured case had a halogen, a precursor or a large ligand, or was on Mo or a silicide.", "In all 26 whole reactions that were checked against tabulated enthalpies (of metal halides, carbonyls and RuO₄), all four methods put the way from the gaseous precursor to the film too far uphill, by a mean 1.6 to 1.9 eV a molecule (47% to 57% of the mean size). Their spread doesn't show this error, and how it's shared among the steps is unknown.", "A random 162 steps were searched again on PET-MAD alone, about three times as hard and from another seed. In rev-vdW-DF2 its top was over 0.1 eV lower (about 14% of a typical barrier) in 24, and that much higher in 11. Only 10 of the lower ones were converged saddles that lead to the products, and those were at most 0.5 eV lower.", "As a test of the program alone, VASP made r²SCAN+rVV10 single points on the same structures for 1099 steps of smaller fragments without spin. Its barriers differed from our DFT code's by a mean 0.004 eV (0.6% of their mean size), and by at most 0.03."], "outcome": "The top is a saddle that was converged on DFT's forces, with a negative curvature along its mode. DFT relaxations from its two sides gave the structures before and after it. Those could stop at 0.05 eV/Å, so either may be a shelf and no true minimum.", "top_above_the_reactants_eV": {"r²SCAN+rVV10": 0.99, "optB88-vdW": 0.94, "RPBE": 0.83}, "reaction_energy_eV": {"rev-vdW-DF2": 0.49, "r²SCAN+rVV10": 0.48, "optB88-vdW": 0.56, "RPBE": 0.58, "range": "0.10 eV, 19% of their mean size (0.08 eV without RPBE)", "signs": "agree"}, "rates": {"about": "By transition-state theory, at kT/h over the highest in free energy of the top and the two sides, with no tunnelling, diffusion or count of equivalent paths. Where two fragments meet, a constant is per site, and is to be multiplied by both coverages. The adsorbate's atoms vibrate harmonically on a rigid slab, with imaginary modes and those under 50 cm⁻¹ raised to that, which understates the entropy of what is loosely bound.", "°C": [200, 300, 400], "forward": {"rev-vdW-DF2_zero_point_change_to_the_top_eV": -0.03, "rev-vdW-DF2_prefactor_over_the_top_at_300_°C_per_s": "5.0e+13", "log10_rate_constant_per_s": {"rev-vdW-DF2": [3.5, 5.4, 6.6], "r²SCAN+rVV10": [3.5, 5.3, 6.6], "optB88-vdW": [4.0, 5.7, 6.9], "RPBE": [5.1, 6.7, 7.8], "range": [1.6, 1.4, 1.2], "range_without_RPBE": [0.5, 0.4, 0.3]}}, "backward": {"rev-vdW-DF2_zero_point_change_to_the_top_eV": 0.0, "rev-vdW-DF2_prefactor_over_the_top_at_300_°C_per_s": "1.1e+14", "log10_rate_constant_per_s": {"rev-vdW-DF2": [8.7, 9.7, 10.4], "r²SCAN+rVV10": [8.6, 9.6, 10.3], "optB88-vdW": [10.0, 10.7, 11.3], "RPBE": [11.3, 11.9, 12.2], "range": [2.7, 2.3, 1.9], "range_without_RPBE": [1.4, 1.1, 1.0]}}}, "in_rev-vdW-DF2": {"apart": {"Rh(acac)(CO)*": "Rh to 3 Rh; C to 1 Rh (×3); O to 1 Rh", "Rh(CO)*": "Rh to 3 Rh; C to 1 Rh", "acac*": "C to 1 Rh (×3); O to 2 Rh; O to 1 Rh"}, "along_the_path": {"before": {"eV_against_the_top_on_the_structures_mesh": -0.84, "parting_Rh1–O7_Å": 1.99, "bonded": "Rh to 3 Rh; C to 1 Rh (×4); O to 1 Rh"}, "top": {"eV_against_the_top_on_the_structures_mesh": 0.0, "parting_Rh1–O7_Å": 2.71, "bonded": "Rh to 3 Rh; C to 1 Rh (×2); O to 1 Rh (×2)"}, "after": {"eV_against_the_top_on_the_structures_mesh": -0.08, "parting_Rh1–O7_Å": 3.39, "bonded": "Rh to 3 Rh; O to 1 Rh (×2); C to 1 Rh"}}, "at_the_top": {"bonds_to_the_slab_Å": {"Rh1–Rh(s)": [2.51, 2.59, 2.64], "C6–Rh(s)": [2.44], "O7–Rh(s)": [2.14], "C8–Rh(s)": [2.18], "O15–Rh(s)": [2.11]}, "own_bonds_Å": {"C2–C6": 1.51, "C6–O7": 1.29, "C6–C8": 1.47, "C8–C10": 1.46, "C10–C11": 1.51, "C10–O15": 1.28, "Rh1–C16": 1.83, "C16–O17": 1.16}, "bader_charge_e": -0.43, "bader_charges_e": {"Rh1": 0.26, "C2": 0.0, "C6": 0.73, "O7": -1.08, "C8": -0.12, "C10": 0.78, "C11": 0.0, "O15": -1.06, "C16": 0.93, "O17": -1.12}, "work_function_eV": {"clean": 5.42, "with_it": 4.84}, "d_band_centre_of_the_bonded_atoms_when_clean_eV": -1.77, "largest_move_of_a_slab_atom_Å": 0.13, "wavenumbers_cm-1": "33i 38 51 61 68 78 85 87 114 151 166 198 209 243 255 287 359 384 388 403 446 494 501 570 608 825 865 899 954 966 981 984 1138 1179 1315 1335 1336 1383 1397 1403 1416 1416 1437 1941 2908 2924 2973 2986 3023 3030 3039", "structure_Å": "Rh1 0.00 0.00 2.06; C2 1.12 4.39 3.02; H3 1.40 5.42 2.75; H4 0.95 4.36 4.12; H5 1.94 3.70 2.79; C6 -0.16 3.94 2.36; O7 -0.37 2.68 2.21; C8 -1.25 4.93 2.26; H9 -1.00 5.90 2.71; C10 -2.63 4.52 2.45; C11 -3.56 5.41 3.23; H12 -4.59 5.32 2.86; H13 -3.55 5.06 4.28; H14 -3.24 6.46 3.22; O15 -3.07 3.36 2.12; C16 1.23 -0.93 3.04; O17 2.03 -1.59 3.58; Rh(s) -0.12 -1.65 0.06; Rh(s) -1.50 0.65 -0.01; Rh(s) 1.28 0.67 0.01; Rh(s) -0.10 2.99 0.11; Rh(s) -1.46 5.36 0.13; Rh(s) -2.84 3.00 0.05"}}, "notes": ["Whatever has over nine atoms other than H is in a wider cell than the rest. Each energy is taken against its own cell's clean slab."], "run_times": ["a search for a fragment's poses with the learned potential PET-MAD (117 atoms): 402 s on 16 vCPUs (AMD EPYC).", "a search for a step's saddles with the learned potential PET-MAD, 2 runs (117 atoms): 1,414 to 2,017 s each on 16 vCPUs (AMD EPYC).", "rev-vdW-DF2 search for a saddle and its ends in our DFT code, with the learned potential PET-MAD choosing the steps, 2 runs (117 atoms): 409 to 2,148 s each on 16 vCPUs (AMD EPYC).", "rev-vdW-DF2 relaxation of a slab in our DFT code (100 atoms): 59 s on 16 vCPUs (AMD EPYC).", "rev-vdW-DF2 single point on a slab in our DFT code, with a search for lower electronic states, 3 runs (100 to 117 atoms): 37 to 3,136 s each on 16 vCPUs (AMD EPYC, Intel Xeon).", "r²SCAN+rVV10 single point on a slab in our DFT code, with a search for lower electronic states, 2 runs (100 to 117 atoms): 352 to 413 s each on 16 vCPUs (AMD EPYC).", "optB88-vdW single point on a slab in our DFT code, with a search for lower electronic states, 2 runs (100 to 117 atoms): 75 to 110 s each on 16 vCPUs (AMD EPYC).", "RPBE single point on a slab in our DFT code, with a search for lower electronic states, 2 runs (100 to 117 atoms): 57 to 101 s each on 16 vCPUs (AMD EPYC).", "searches for saddles and their ends with a learned potential, and not DFT (117 atoms): 22 s on one shared H100.", "rev-vdW-DF2 force constants of an adsorbate by finite differences in our DFT code, 3 runs (117 atoms): 963 to 1,198 s each on 16 vCPUs (AMD EPYC)."]}